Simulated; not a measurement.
{"formula": "W3Te2Se4", "space_group": "P-6m2", "property": "point defect", "of": {"defect": "Se on W's site", "site": ["W", "1a", 0, 0, 0]}, "method": {"name": "HSE06 supercell at one k-point, with the atoms held where r²SCAN+rVV10 left them after a search in PBEsol, and corrected for its size", "program": "VASP 6.6.1, with our DFT code for the band gap and the permittivities, our DFT code for the step to the valence-band top, our DFT code for the search for higher spins, and pydefect 0.10.1 for the correction", "known_error": "This sort of defect wasn't checked systematically, but donors' levels deeper than 0.1 eV were 0.3 eV from measured ones on average, and anion vacancies' 0.5 eV. Any check of this hybrid's levels against measurement, here or in the notes, used r²SCAN's step from the supercell's highest filled level to the valence-band top. None was repeated with the hybrid's own step, which is used here. That step is calculated in our DFT code, and is taken to be the same in VASP."}, "notes": ["Charges from +2 to −2 were calculated, in a supercell of 81 atoms whose images lie 10.1 Å apart. There, at one mean-value k-point, away from Γ, VASP relaxed 23 defect structures with PBEsol, and then, with r²SCAN+rVV10, the best at each charge that the defect held. A relaxation stops, often at its first step in the second functional, once it is predicted to gain under 4 meV more in the first or 8 meV in the second, and that gain is counted. One that runs out of steps may have up to 50 meV left. The size correction (after Kumagai and Oba) uses a static permittivity of 6.0 to 16.1 by axis. Of two sites it is on the one that is lowest at a charge of +2, by 1.26 eV in PBEsol. Its other charges were started only there, and on another site its levels may differ.", "Only the nearest neighbours are listed, so longer bonds may be left out.", "The remaining notes are on the crystal's structure and ground state.", "Without spin–orbit coupling, a narrow gap in r²SCAN+rVV10 of a compound of Sb, Te, Hg or Tl can be too wide as well as too narrow.", "With spin–orbit coupling a gap in r²SCAN+rVV10 is usually too narrow, so it needn't be nearer the real one than the gap without."], "caution": "Some of these results are doubtful; see the notes after them.", "structure": {"cell": {"a": 3.373, "c": 20.91}, "sites": [["W", "1a", 0, 0, 0], ["W", "2h", "1/3", "2/3", 0.3295], ["Te", "2h", "1/3", "2/3", 0.0893], ["Se", "2g", 0, 0, 0.251], ["Se", "2g", 0, 0, 0.4079]], "relaxed_in": "r²SCAN+rVV10", "starting_structure": "a calculated one from the Alexandria database"}, "values": {"host_band_gap_eV": 1.09, "stable_charges": [2, 1, 0, -2], "further_charges_may_be_stable": true, "transition_levels": [{"charges": "+2/+1", "above_valence_band_eV": 0.15, "below_conduction_band_eV": 0.94}, {"charges": "+1/0", "above_valence_band_eV": 0.46, "below_conduction_band_eV": 0.63}, {"charges": "0/-2", "above_valence_band_eV": 0.98, "below_conduction_band_eV": 0.1}]}, "ground_state": {"method": "r²SCAN+rVV10", "program": "our DFT code", "energy_above_hull_meV_per_atom": 50, "magnetic_order": "none"}, "notes_on_the_results": {"notes": ["VASP then ran HSE06 on five of the defect's structures and on the perfect cell, with the atoms held. Those are the states that were stable in r²SCAN or might become so, and the hybrid hasn't tested any other charge. The valence-band top is the perfect cell's highest level, moved by HSE06's own step from its k-point to the true top, and the gap of 1.1 eV is HSE06's by our DFT code. These values leave out spin–orbit coupling, which narrows the ground state's gap by 0.24 eV. The step from the perfect cell's highest filled level to the valence-band top is 0.22 eV, by two HSE06 runs in our DFT code on r²SCAN+rVV10's structures: the perfect supercell at its one k-point, and the crystal's own cell on a k-mesh. Having only one k-point shifts that level, usually downwards through the exact exchange, and counting the step from it cancels that error.", "As the Fermi level rises through the gap, the defect's charge goes from +2 to +1, then 0, then −2. (+2/+1) lies 0.15 eV above the valence-band top and 0.94 eV below the conduction-band bottom. (+1/0) lies 0.46 eV above the valence-band top and 0.63 eV below the conduction-band bottom. (0/−2) lies 0.98 eV above the valence-band top and 0.10 eV below the conduction-band bottom. It takes more than one electron at once, but there the charge −1 lies 0.03 eV higher, so near that a negative U isn't shown.", "Counting from the valence-band top, the study from r²SCAN+rVV10's energies, in the same gap, has (+2/+1) at 0.26 eV; (+1/0) at 0.46 eV; (0/−1) at 0.87 eV; (−1/−2) at 0.87 eV.", "At a charge of +2, it has 5 Te at 2.67 to 2.99 Å and 2 W at 2.74 Å, where W had 6 Te at 2.70 Å (of which 1 Te is now 3.60 Å away), and lies 0.9 Å off the site. At a charge of +1, with one unpaired electron and 59% of the atoms' spin on one Te and two W, it has 5 Te at 2.68 to 3.05 Å and 2 W at 2.72 Å, where W had 6 Te at 2.70 Å (of which 1 Te is now 3.58 Å away), and lies 0.9 Å off the site. At a charge of 0, it has 4 Te at 2.69 Å and 2 W at 2.73 to 2.77 Å, where W had 6 Te at 2.70 Å (of which 2 Te are now 3.32 Å away), and lies 0.9 Å off the site. At a charge of −2, it has 6 Te at 2.73 to 2.83 Å, where W had 6 Te at 2.70 Å.", "Where a closed shell's last filled and first empty orbitals lay close in energy and were at least partly localised, our DFT code relaxed it in r²SCAN+rVV10 both without spin and as a triplet. For the charge of 0, where they lay 0.32 eV apart, the triplet lies 0.09 eV higher than the closed shell. So the spin at 0 is unsure in r²SCAN+rVV10. Our DFT code then ran HSE06 on both spins, each held at its own structure in r²SCAN+rVV10. In HSE06 the triplet at 0 is 0.04 eV higher than the closed shell. That is too near for HSE06 to settle the spin. No state with opposed spins and no net moment was sought.", "That near the valence-band top, and at so high a charge, (+2/+1) may not lie in the gap at all, given the error of the correction for the cell's size. That near the conduction-band bottom, and at so high a charge, (0/−2) may not lie in the gap at all, given the error of the correction for the cell's size.", "In r²SCAN another spin lay about as low at a charge of +1. The hybrid wasn't run with that spin, so such a charge may be more stable than it seems here."]}, "run_times": {"this_property": ["Our DFT code, r²SCAN single point, 2 runs (9 atoms): 12 s (98 k-points) and 16 s (242 k-points) on 4 vCPUs (AMD EPYC).", "Our DFT code, r²SCAN single point with band energies, 2 runs (9 atoms, 98 k-points): 12 s (bands at 6 k-points) and 16 s (bands at 39 k-points) on 4 vCPUs (AMD EPYC).", "Our DFT code, HSE06 single point with band energies (9 atoms, 128 k-points, bands at 3 k-points): 1.8 min on 16 vCPUs (AMD EPYC).", "Our DFT code, r²SCAN single point with band energies (9 atoms, 162 k-points, bands at 4 k-points): 12 s on 4 vCPUs (AMD EPYC).", "Our DFT code, r²SCAN DFPT Γ-point phonons, permittivity and Born charges with their ground state (9 atoms, 242 k-points, further k-points of its own for the field's response): 75 s on 16 vCPUs (AMD EPYC).", "pydefect, finite-size charge corrections, 26 runs: 2 to 4 s each on 4 vCPUs, summing to 75 s.", "Our DFT code, r²SCAN+rVV10 relaxation of a supercell's atoms, to compare its spins (81 atoms, 1 k-point, 2 steps): 6.0 min on 4 vCPUs (Intel Xeon).", "Our DFT code, r²SCAN+rVV10 relaxation of a supercell's atoms, to compare its spins (81 atoms, 1 k-point, spin-polarised, 3 steps): 1.7 min on 16 vCPUs (Intel Xeon).", "Our DFT code, HSE06 single point of a supercell, to compare its spins, 2 runs (81 atoms, 1 k-point): 4.3 min and 9.7 min (spin-polarised) on 4 vCPUs (Intel Xeon).", "Our DFT code, HSE06 single point of the perfect supercell for the step to the valence-band top (81 atoms, 1 k-point): 40 s on 16 vCPUs (Intel Xeon).", "Our DFT code, HSE06 single point with band edges for the step to the valence-band top (9 atoms, 162 k-points): 18 s on 16 vCPUs (Intel Xeon).", "Its runs, timed or not, include those on the perfect crystal, and the semilocal search for the defect's structures."]}}